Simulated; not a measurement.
{"subject": "Diffusion of one Ga adatom on Ru(0001)", "series": ["Adatoms on Ru(0001), in which the adatom changes", "Ga adatoms on metals' close-packed faces, in which the substrate's metal changes"], "substrate": "The cell has Ru₆₄ and one adatom, in 10.79 × 10.79 Å at 60°, and is 21.9 Å high. It was cut from the hcp crystal (a = 2.697 Å in r²SCAN+rVV10, and r²SCAN+rVV10's c/a of 1.577), with close-packed rows along x, and its lowest 32 atoms are held. The clean slab was relaxed in each semilocal method, also from one random shake, which found nothing lower by over 0.02 eV. No other reconstruction was tried, whatever the real face does.", "method": {"r²SCAN+rVV10": "Plane-wave PAW in the DFT code, with a cutoff of 450 eV (the middle of a smooth one), 3 × 3 k-points centred on Γ, Gaussian smearing of 0.15 eV extrapolated to zero, and a dipole correction. Sites and saddles were run without spin, unless a test of each found a lower magnetic state. Each site and saddle is converged to 0.03 eV/Å on DFT's own forces, and each saddle's DFT curvature along its path is negative or nearly zero, unless a doubt says otherwise. Forces had an SCF tolerance of 1e-6 eV an atom, which is looser than the default. Each energy had the default, and the program's search for lower electronic states.", "PBEsol": "Converged in the same way at its own lattice constant (-0.2%), with a cutoff of 420 eV. Its points began at r²SCAN+rVV10's, and it had no search of its own for other sites or paths.", "RPBE": "Converged in the same way at its own lattice constant (+1.4%), with a cutoff of 420 eV. Its points began at r²SCAN+rVV10's, and it had no search of its own for other sites or paths.", "search": "The learned potential PET-MAD-S v1.6.0, corrected to this case's 12 r²SCAN+rVV10 points, proposed the structures. From 6 unlike places it found 2 sites and traced 2 paths between sites, and 4 exchanges with one surface atom, of which DFT followed the lowest if it came within about 0.6 eV of the hops. Every energy here is DFT's, but which sites a saddle joins, and the stability of each point in other directions, rest on that corrected potential. An exchange that DFT didn't follow can still end far below the adatom's lowest site.", "left_out": "The energies have no zero-point or thermal part, and no spin–orbit coupling. The cell is neutral, and the surface has no defects but those named."}, "known_errors": ["Against 87 measured barriers on flat faces, mostly of metals, r²SCAN+rVV10's median error is 26% (0.08 eV), more often too high than too low, which misses our mark of 20%. Between cases that share an adatom or a substrate and differ by over 0.1 eV, it has the right order in 169 of 186 pairs, with a mean error of 47% of the mean difference. The measurements have errors too, and those of different laboratories sometimes differ severalfold. On the 67 that all three have, the median errors are 25% in r²SCAN+rVV10, 26% in PBEsol and 19% in RPBE.", "Against 26 measured adsorption energies of metal atoms, nearly all on metals, r²SCAN+rVV10's median error is 26% (0.53 eV; always guessing the measured median gives 15%), and it binds too strongly in 21. That misses our mark of 10%.", "A harder search from other starts, begun on another potential, was made for 24 random cases of this sort. It changed none of 31 barriers by over 0.03 eV, and 2 more had a value in only one of the searches. Rearranged structures are only met by chance, and it met one over 0.1 eV below the usual search's lowest in 1 of those cases. In one its lowest site was 1.6 eV (20%) higher.", "In 15 random cases on flat metals, two more layers with a finer k-mesh and more vacuum changed barriers by a mean of 0.01 eV (2% of their mean size) and at most 0.03 eV, and adsorption energies by a mean of 0.04 eV (1% or less of their mean size) and at most 0.14 eV. In 1 case the larger cell gave no barrier. In one more the two cells' lowest sites were unlike structures, 2.8 eV apart.", "In 11 random cases on flat metals, a wider cell changed barriers by a mean of 0.01 eV (3% of their mean size) and at most 0.07 eV, and adsorption energies by a mean of 0.04 eV (1% of their mean size) and at most 0.11 eV. In one more the two cells' lowest sites were unlike structures, 1.1 eV apart."], "meanings": "An adsorption energy is from the clean slab and the free atom, and is negative where the atom binds. A barrier for hopping is the highest saddle on the lowest route that was found from the adatom's lowest site to a copy of it, less that site's energy. A structure counts as rearranged, and not as a site, if an atom of the slab has left its place, or if the adatom lies over 2 Å below where it would touch the slab from above (by covalent radii).", "doubts": ["Some of these results are doubtful; see the notes after them."], "energies_eV": {"barrier for hopping, in the easiest direction": {"r²SCAN+rVV10": 0.169, "PBEsol": 0.153, "RPBE": 0.124}, "adsorption energy": {"r²SCAN+rVV10": -3.937, "PBEsol": -3.949, "RPBE": -3.1}}, "agreement_between_methods": ["The barrier for hopping spans 0.045 eV among these 3 methods, or 30% of their mean size.", "The adsorption energy spans 0.849 eV among these 3 methods, or 23% of their mean size.", "They agree on the sign of each energy that more than one of them gives."], "rates_per_second": {"about": "At 25, 100, 250 and 400 °C, for crossing one copy of that saddle from the site that its barrier counts from, by transition-state theory with no tunnelling or recrossing. Every method takes r²SCAN+rVV10's prefactors, which treat the adatom alone, on a held slab, as a quantum harmonic oscillator. The prefactors haven't been checked against measurements, and an error of 0.1 eV in a barrier changes a rate 49-fold at 25 °C and 5.6-fold at 400 °C.", "hopping, in the easiest direction": {"prefactor": "2.3e12, 2.3e12, 2.3e12, 2.3e12 (from vibrations of 2.9, 2.9 and 5.6 THz at the site, and 3.8 and 5.5 THz across the saddle)", "note": "The barrier is under 3 kT from 250 °C in RPBE, and from 400 °C in r²SCAN+rVV10 and PBEsol. The motion is then no longer by separate hops, and the rate is only a scale.", "r²SCAN+rVV10": "3.2e9, 1.2e10, 5.4e10, 1.2e11", "PBEsol": "6.0e9, 2.0e10, 7.7e10, 1.6e11", "RPBE": "1.8e10, 4.9e10, 1.5e11, 2.7e11", "fastest_over_slowest": "5.8, 4.1, 2.7, 2.2"}}, "routes_in_r²SCAN+rVV10": {"barrier for hopping, in the easiest direction": "Routes of this height span the whole plane. On the corrected potential one of them has 2 moves, of 1.6 and 1.6 Å, and advances by (2.7, 0.0) Å."}, "sites_and_saddles_in_r²SCAN+rVV10": {"lowest site": {"place": "an hcp hollow (above an atom of the second layer)", "nearest_neighbours_A": "3 Ru at 2.48", "height_over_the_clean_slab's_outermost_atom_A": 1.88, "most_displaced_atom_of_the_slab": "Ru, by 0.10 Å", "adatom's_Bader_charge_e": 0.27, "adatom's_Hirshfeld_moment_muB": 0.0, "change_in_the_work_function_eV": -0.23, "atoms_around_the_adatom_A": "Ga 0.00 0.00 0.00; Ru 1.43 -0.83 -1.85; Ru -1.44 -0.83 -1.85; Ru 0.00 1.66 -1.85; Ru 2.70 1.56 -1.88; Ru 0.00 -3.12 -1.88; Ru -2.71 1.56 -1.88; Ru 0.00 0.00 -3.93"}, "saddle of the hop": {"energy_over_the_lowest_site_eV": 0.169, "place": "0.2 Å from a bridge", "nearest_neighbours_A": "2 Ru at 2.43, 1 Ru at 2.89", "height_over_the_clean_slab's_outermost_atom_A": 1.96, "most_displaced_atom_of_the_slab": "Ru, by 0.10 Å", "adatom's_Bader_charge_e": 0.28, "adatom's_Hirshfeld_moment_muB": 0.0, "change_in_the_work_function_eV": -0.27, "adatom's_rough_share_of_the_motion_along_the_path": 0.97, "atoms_around_the_adatom_A": "Ga 0.00 0.00 0.00; Ru -1.45 0.17 -1.94; Ru 1.45 0.17 -1.94; Ru 0.00 -2.16 -1.92; Ru 0.00 2.53 -1.94; Ru 2.70 -2.16 -1.96; Ru -2.70 -2.16 -1.96; Ru 0.00 0.96 -4.02; Ru -2.70 2.53 -1.96; Ru 2.70 2.53 -1.96"}, "other site 1": {"energy_over_the_lowest_site_eV": 0.116, "place": "an fcc hollow (above no atom of the second layer)", "nearest_neighbours_A": "3 Ru at 2.50", "height_over_the_clean_slab's_outermost_atom_A": 1.93, "most_displaced_atom_of_the_slab": "Ru, by 0.08 Å", "adatom's_Bader_charge_e": 0.28, "adatom's_Hirshfeld_moment_muB": 0.0, "change_in_the_work_function_eV": -0.27, "atoms_around_the_adatom_A": "Ga 0.00 0.00 0.00; Ru 1.41 0.81 -1.90; Ru -1.41 0.81 -1.90; Ru 0.00 -1.63 -1.90; Ru 0.00 3.11 -1.93; Ru 2.70 -1.56 -1.93; Ru -2.70 -1.56 -1.93"}}, "clean_surface": {"work_function_eV": {"r²SCAN+rVV10": 5.15, "PBEsol": 5.18, "RPBE": 4.85}, "top_layer's_d_band_centre_from_the_Fermi_level_eV": {"r²SCAN+rVV10": {"Ru": -1.57}}}, "free_atom": {"moment_muB": {"r²SCAN+rVV10": 1.0, "PBEsol": 1.0, "RPBE": 1.0}}, "notes_on_the_results": {"doubts": ["For the saddle of the hop and other site 1, the program warned in r²SCAN+rVV10 that it couldn't rule out a lower magnetic state."]}, "run_times": ["r²SCAN+rVV10 relaxation of a bulk metal in the DFT code (2 atoms): 12 s on 8 vCPUs (AMD EPYC).", "r²SCAN+rVV10 relaxation of a clean slab (64 atoms): 898 s on 16 vCPUs (AMD EPYC).", "search for sites and paths on the learned potential PET-MAD-S v1.6.0 (65 atoms): 206 s on 8 vCPUs (Intel Xeon).", "r²SCAN+rVV10 single points that steer the search in the DFT code, 2 runs (65 atoms): 12 to 28 s each on one H100.", "search for sites and paths on the learned potential PET-MAD-S v1.6.0, corrected to the DFT points so far, 2 runs (65 atoms): 102 to 241 s each on 8 vCPUs (AMD EPYC, Intel Xeon).", "r²SCAN+rVV10 points that settle a minimum, and its search for lower states, in the DFT code, 2 runs (65 atoms): 55 to 62 s each on one H100.", "r²SCAN+rVV10 points that settle a saddle, and its search for lower states, in the DFT code (65 atoms): 62 s on one H100.", "r²SCAN+rVV10 single point of a clean slab, with the search for lower states, in the DFT code (64 atoms): 752 s on 16 vCPUs (AMD EPYC).", "r²SCAN+rVV10 states of a free atom in the DFT code (1 atoms): 423 s on 8 vCPUs (Intel Xeon).", "r²SCAN+rVV10 single points for the adatom's vibrations in the DFT code, 2 runs (65 atoms): 24 to 35 s each on one H100.", "PBEsol relaxation of a bulk metal in the DFT code (2 atoms): 8 s on 8 vCPUs (AMD EPYC).", "PBEsol relaxation of a clean slab, 2 runs (64 atoms): 13 to 207 s each on 16 vCPUs (AMD EPYC).", "PBEsol single point of a clean slab, with the search for lower states, in the DFT code (64 atoms): 151 s on 16 vCPUs (AMD EPYC).", "PBEsol states of a free atom in the DFT code (1 atoms): 41 s on 8 vCPUs (AMD EPYC).", "PBEsol points that settle a minimum, and its search for lower states, in the DFT code, 2 runs (65 atoms): 38 to 51 s each on one H100.", "PBEsol points that settle a saddle, and its search for lower states, in the DFT code (65 atoms): 35 s on one H100.", "RPBE relaxation of a bulk metal in the DFT code (2 atoms): 8 s on 8 vCPUs (AMD EPYC).", "RPBE relaxation of a clean slab, 2 runs (64 atoms): 14 to 187 s each on 16 vCPUs (AMD EPYC).", "RPBE single point of a clean slab, with the search for lower states, in the DFT code (64 atoms): 196 s on 16 vCPUs (AMD EPYC).", "RPBE states of a free atom in the DFT code (1 atoms): 42 s on 8 vCPUs (AMD EPYC).", "RPBE points that settle a minimum, and its search for lower states, in the DFT code, 2 runs (65 atoms): 27 to 38 s each on one H100.", "RPBE points that settle a saddle, and its search for lower states, in the DFT code (65 atoms): 34 s on one H100."]}